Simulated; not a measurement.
{"formula": "FeSb2S4", "space_group": "Pnma", "property": "sound speeds, the Debye temperature, and rough estimates of the thermal conductivity", "method": {"name": "Christoffel's equation for sound, starting from the crystal as relaxed in PBEsol", "program": "dft", "run_in": "PBEsol", "by_quantity": ["Debye temperature, longitudinal speed of sound, transverse speed of sound: PBEsol, from the elastic constants"], "in_general": "The elastic constants, from strained cells in the ground state's own method, give the speeds and the Debye temperature. Cahill's model gives the conductivity of a glass, and Slack's formula a rough one for the crystal, with no scattering calculated and the anharmonicity guessed from Poisson's ratio. In our test on 51 measured crystals, with r²SCAN's elastic constants, Slack's was typically off by a factor of 2.6, either way. The ground state's own program gives the stresses. Our own scripts fit the elastic constants to them, and apply the published formulas."}, "values": {"longitudinal_sound_speed_of_a_polycrystal_in_km/s": 4.45, "shear_sound_speed_of_a_polycrystal_in_km/s": 2.48, "Debye_mean_of_the_sound_speeds_in_km/s": 2.73, "highest_sound_speed_in_any_direction_in_km/s": 5.38, "lowest_sound_speed_in_any_direction_in_km/s": 2.17, "acoustic_impedance_of_a_polycrystal_in_MRayl": 23.9, "Debye_temperature_from_the_elastic_constants_in_K": 306, "least_lattice_thermal_conductivity_at_300_K_by_Cahill's_model_in_W/(m_K)": 0.69, "lattice_thermal_conductivity_at_300_K_by_Slack's_formula_in_W/(m_K)": 2.0}, "structure": {"cell": {"a": 11.008, "b": 3.59, "c": 13.402}, "sites": [["Fe", "4c", 0.1666, 0.25, 0.1588], ["Sb", "4c", 0.0328, 0.25, 0.6065], ["Sb", "4c", 0.3503, 0.25, 0.4153], ["S", "4c", 0.0964, 0.25, 0.3106], ["S", "4c", 0.2184, 0.25, 0.7156], ["S", "4c", 0.2676, 0.25, 0.0146], ["S", "4c", 0.4399, 0.25, 0.5972]], "relaxed_in": "PBEsol", "starting_structure": "a measured one from the Crystallography Open Database"}, "notes_on_the_results": {"notes": ["Sound, from the elastic constants by the DFT code's PBEsol: in a polycrystal 4.45 km/s lengthwise and 2.48 in shear, from a bulk modulus of 62.3 GPa, a shear modulus of 32.9 GPa and a density of 5.36 g/cm³. Its acoustic impedance is 23.9 MRayl.", "The three waves' speeds in km/s are 4.12, 2.66 and 2.27 along a; 5.38, 2.66 and 2.65 along b; 3.90, 2.65 and 2.27 along c. Over all directions they range from 2.17 to 5.38.", "Debye temperature: 306 K, from a mean speed of 2.73 km/s, which is over the single crystal's directions and weights the slowest waves most.", "Cahill's model gives 0.69 W/(m K) at 300 K for the conductivity that its lattice would have as a glass, which is roughly the least that it could have.", "Slack's formula gives 2 W/(m K) at 300 K, for 28 atoms in the primitive cell and a Grüneisen parameter of 1.63, which is only guessed from Poisson's ratio, 0.28. No scattering of phonons was calculated."]}, "run_times": {"this_calculation": ["PBEsol relaxation in a fixed cell for the elastic constants, 7 runs (28 atoms, 570 k-points): from 2.8 min (3 steps) to 12 min (9 steps) on 16 vCPUs, summing to 48 min.", "PBEsol single point for the elastic constants (28 atoms, 570 k-points): 30 s on 16 vCPUs (AMD EPYC).", "Together these used 13 vCPU-hours."]}}